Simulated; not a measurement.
{"formula": "TiNi9Sn2", "space_group": "P4/mmm", "property": "electric field gradients and quadrupole couplings", "method": {"name": "r²SCAN", "program": "our DFT code", "known_error": "In our tests on 74 crystals, 83 quadrupole couplings of various elements lay typically 10% from the measured ones, and within 25% four times in five, though small ones can be far off."}, "notes": ["The gradients are for atoms at rest. Vzz is the tensor's principal value of largest size. A coupling is the size of eQVzz/h, for the isotope's tabulated quadrupole moment Q (Stone, IAEA, INDC(NDS)-0833, 2021). A site's number counts its element's sites in the structure's order.", "Spin–orbit coupling is left out, which can move the gradients at and beside Sn. In our tests it moved some heavy elements' by next to nothing, and Bi's in Bi₂Se₃ by over half.", "The gradient at Ni1, Ni2, Ni3 and Ni4 is less sure than the known error says. In our repeats of gradients over 0.3 × 10²¹ V/m² that passed our other checks, our DFT code's and VASP's sizes differed by over a quarter at 17 of 48 sites of Ni and 12 of 44 of Ir, against 4% of all others."], "caution": "Some of these results are doubtful; see the notes after them.", "values": {"sites": {"Ti": {"Vzz_1e21_V_per_m2": 0.98, "asymmetry": 0.0, "Vzz_axis": "along c", "isotope": "49Ti", "quadrupole_coupling_size_MHz": 5.84, "highest_NQR_line_MHz": 1.25}, "Ni1": {"Vzz_1e21_V_per_m2": -4.13, "asymmetry": 0.0, "isotope": "61Ni", "quadrupole_coupling_size_MHz": 16.2, "highest_NQR_line_MHz": 8.1}, "Ni2": {"Vzz_1e21_V_per_m2": -4.49, "asymmetry": 0.05, "isotope": "61Ni", "quadrupole_coupling_size_MHz": 17.6, "highest_NQR_line_MHz": 8.8}, "Ni3": {"Vzz_1e21_V_per_m2": -3.82, "asymmetry": 0.0, "isotope": "61Ni", "quadrupole_coupling_size_MHz": 14.9, "highest_NQR_line_MHz": 7.47}, "Ni4": {"Vzz_1e21_V_per_m2": -3.99, "asymmetry": 0.22, "isotope": "61Ni", "quadrupole_coupling_size_MHz": 15.6, "highest_NQR_line_MHz": 7.88}, "Sn": {"Vzz_1e21_V_per_m2": 1.04, "asymmetry": 0.0}}}, "structure": {"cell": {"a": 3.66, "c": 10.883}, "sites": [["Ti", "1a", 0, 0, 0], ["Ni", "1c", 0.5, 0.5, 0], ["Ni", "2e", 0, 0.5, 0.5], ["Ni", "2h", 0.5, 0.5, 0.3308], ["Ni", "4i", 0, 0.5, 0.1576], ["Sn", "2g", 0, 0, 0.3291]], "relaxed_in": "r²SCAN", "starting_structure": "a calculated one from the Alexandria database"}, "ground_state": {"method": "r²SCAN", "program": "our DFT code", "energy_above_hull_meV_per_atom": 4, "magnetic_order": "none"}, "notes_on_the_results": {"notes": ["At Ni1, Ni2, Ni3, Ni4 and Sn, a coarser mesh of k-points may change the gradient by up to a quarter, or by 0.04 × 10²¹ V/m² where it is small."]}, "run_times": {"this_property": ["Our DFT code, r²SCAN single point with electric field gradients (12 atoms, 1,296 k-points): 23 s on 16 vCPUs (AMD EPYC).", "Our DFT code, r²SCAN single point with electric field gradients (12 atoms, 588 k-points): 45 s on 4 vCPUs (AMD EPYC).", "Together these used 9.1 vCPU-minutes."]}}